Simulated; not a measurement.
{"formula": "NbWB3", "space_group": "Cmcm", "property": "plasma frequency and Fermi velocity", "method": {"name": "r²SCAN", "program": "The DFT code and BoltzTraP2 26.3.1", "known_error": "In our tests on 28 metals, its plasma frequencies missed the measured ones by 13% in the median and were mostly too high, most of all in the magnets Fe and FeSn, at 1.7 and 2.6 times the measured."}, "notes": ["BoltzTraP2 interpolated the bands from 927 irreducible k-points. The sums over the Fermi surface are at 300 K, without spin–orbit coupling. The plasma frequency is Drude's, unscreened. All electrons are taken to have one mean free path λ, which isn't calculated. Correlations that make electrons heavier are left out."], "values": {"plasma_frequency_eV": 5.74, "rms_fermi_velocity_1e5_m_per_s": 6.26, "resistivity_times_mean_free_path_1e-16_ohm_m2": 9.97, "lowest_plasma_frequency_eV": 3.95, "highest_plasma_frequency_eV": 6.76, "resistivity_times_mean_free_path_along_best_axis_1e-16_ohm_m2": 7.41, "resistivity_times_mean_free_path_along_worst_axis_1e-16_ohm_m2": 17.8}, "structure": {"cell": {"a": 3.247, "b": 19.192, "c": 3.101}, "sites": [["Nb", "4c", 0, 0.0713, 0.25], ["W", "4c", 0, 0.7976, 0.25], ["B", "4c", 0, 0.3819, 0.25], ["B", "4c", 0, 0.4768, 0.25], ["B", "4c", 0, 0.6701, 0.25]], "relaxed_in": "r²SCAN", "starting_structure": "a calculated one, made by putting other elements into a structure from the Materials Project or the Crystallography Open Database and relaxing it with the learned potential PET-OMat"}, "ground_state": {"method": "r²SCAN", "program": "dft", "energy_above_hull_meV_per_atom": 0, "magnetic_order": "none"}, "notes_on_the_results": {"notes": ["The plasma frequency is 6.76 eV along c, 6.14 along a and 3.95 along b, with a root mean square of 5.74. On their own k-mesh, these sums have 0.31 states per eV and atom at the Fermi level.", "The resistivity times λ is 7.41 × 10⁻¹⁶ Ω m² along c, 9.11 along a and 17.8 along b, with a harmonic mean of 9.97."]}, "run_times": {"this_property": ["r²SCAN single point with band energies, 5 runs (10 atoms, 528 k-points): from 7 s (bands at 371 k-points) to 13 s (bands at 320 k-points) on 16 vCPUs (AMD EPYC), summing to 49 s.", "BoltzTraP2, band interpolation and Boltzmann transport, 3 runs (10 atoms, 6 bands): from 9 s (371 irreducible k-points) to 16 s (927 irreducible k-points) on 4 vCPUs (AMD EPYC), summing to 35 s.", "Together these used 15 vCPU-minutes."]}}